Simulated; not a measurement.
{"step": "Mo(N(CH3)2)* + H* → Mo* + HN(CH3)2*", "face": "Mo(111)", "about": "Part of a network of reactions for the thermal atomic layer deposition of Mo on itself. The slab was cut from the crystal at rev-vdW-DF2's lattice (a = 3.149 Å), and is 9.7 Å thick, with its lowest 50% of atoms held. In rev-vdW-DF2 its surface energy is 8% above that of the lowest face that was tried, (110). In rev-vdW-DF2's tests of this slab with Cl, CO and an adatom, a finer k-mesh than the energies' moved an energy of adsorption by up to 0.03 eV (1.5%), a wider cell (where the site was the same) by 0.010 eV (0.6%), and more held layers by 0.06 eV (3.7%), where the percentages are of those energies' mean size.", "method": "Plane-wave PAW DFT in our DFT code. rev-vdW-DF2 made the structures and vibrations, from starts that learned potentials proposed, and r²SCAN+rVV10, optB88-vdW and RPBE are single points on those structures. optB88-vdW is close kin to rev-vdW-DF2, so their agreement shows little, and RPBE has no dispersion, so it binds large fragments too weakly. A star marks what is adsorbed. Each fragment is alone in its cell on a clean face, where a film that grows is crowded and rough. Energies are electronic, with no zero-point energy unless they say so. The slab is Mo84, with its lowest 42 atoms held, in a cell of 1.20 nm² by 27.5 Å, with a dipole correction. Its k-mesh is 2×2 shifted for structures and 3×3 shifted for energies, which are extrapolated from a Gaussian smearing of 0.2 eV. Each energy had a search for lower electronic states. rev-vdW-DF2's also tested for a magnet, and the other methods have spin only where it found one. Wavenumbers are with the slab held still, so by the reduced mass the stretch of a bond to one of its atoms is too low, by up to about half where that atom is much the lighter. Reactants and products are each at their lowest found, and apart, from runs that aren't among those timed here. Atoms count as bonded within 1.22 times the sum of their covalent radii plus 0.1 Å, and hollows of different stacking aren't told apart.", "search": "The learned potential PET-MAD began 18 scans and 40 guesses with the bonds half made, and refined the lowest, which it also tried at 24 other places. Another learned potential climbed from 32 copies of the lowest tops. DFT tried 3 of the lowest paths, and a lower one may exist. Moves between sites and conformers are taken to be faster than the step. One calculator jumped between all these structures, which is the likely cause of any warning on its trajectory's energy.", "known_errors": ["Against 15 barriers of small molecules on Ru, Rh, Ir and NiAl, derived from measurements (three are those of functionals that match molecular beams, one of them RPBE), the mean absolute error was 0.41 eV (46% of the mean size) in rev-vdW-DF2, 0.50 (55%) in r²SCAN+rVV10, 0.35 (39%) in optB88-vdW and 0.16 (18%) in RPBE. On average rev-vdW-DF2 put the 7 from the gas 0.56 eV (77%) too low, the 5 splittings on the surface 0.29 eV (31%) too low and the 3 recombinations 0.28 eV (22%) too high. In rev-vdW-DF2, 29 differences between them of over 0.2 eV (0.87 on average) were 58% off, and 86% had the right sign. So rev-vdW-DF2 missed our pass mark (0.2 eV and 25%, with differences under 50% off and 85% right in sign). RPBE met it. Trends between faces are barely tested. No measured case had a halogen, a precursor or a large ligand, or was on Mo or a silicide.", "In all 26 whole reactions that were checked against tabulated enthalpies (of metal halides, carbonyls and RuO₄), all four methods put the way from the gaseous precursor to the film too far uphill, by a mean 1.6 to 1.9 eV a molecule (47% to 57% of the mean size). Their spread doesn't show this error, and how it's shared among the steps is unknown.", "A random 162 steps were searched again on PET-MAD alone, about three times as hard and from another seed. In rev-vdW-DF2 its top was over 0.1 eV lower (about 14% of a typical barrier) in 24, and that much higher in 11. Only 10 of the lower ones were converged saddles that lead to the products, and those were at most 0.5 eV lower.", "As a test of the program alone, VASP made r²SCAN+rVV10 single points on the same structures for 1099 steps of smaller fragments without spin. Its barriers differed from our DFT code's by a mean 0.004 eV (0.6% of their mean size), and by at most 0.03."], "outcome": "The top is a saddle that was converged on DFT's forces, with a negative curvature along its mode. DFT relaxations from its two sides gave the structures before and after it. Those could stop at 0.05 eV/Å, so either may be a shelf and no true minimum.", "top_above_the_reactants_eV": {"rev-vdW-DF2": 1.61, "r²SCAN+rVV10": 1.79, "optB88-vdW": 1.64, "RPBE": 1.59, "range": "0.20 eV, 12% of their mean size (0.18 eV without RPBE)"}, "reaction_energy_eV": {"rev-vdW-DF2": 0.84, "r²SCAN+rVV10": 0.97, "optB88-vdW": 0.83, "RPBE": 0.71, "range": "0.26 eV, 31% of their mean size (0.14 eV without RPBE)", "signs": "agree"}, "rates": {"about": "By transition-state theory, at kT/h over the highest in free energy of the top and the two sides, with no tunnelling, diffusion or count of equivalent paths. Where two fragments meet, a constant is per site, and is to be multiplied by both coverages. The adsorbate's atoms vibrate harmonically on a rigid slab, with imaginary modes and those under 50 cm⁻¹ raised to that, which understates the entropy of what is loosely bound.", "°C": [200, 300, 400], "forward": {"rev-vdW-DF2_zero_point_change_to_the_top_eV": -0.05, "rev-vdW-DF2_prefactor_over_the_top_at_300_°C_per_s": "4.3e+13", "log10_rate_constant_per_s": {"rev-vdW-DF2": [-3.0, -0.1, 2.0], "r²SCAN+rVV10": [-5.0, -1.7, 0.7], "optB88-vdW": [-3.3, -0.3, 1.8], "RPBE": [-2.8, 0.1, 2.2], "range": [2.2, 1.8, 1.5], "range_without_RPBE": [2.0, 1.6, 1.3]}}, "backward": {"rev-vdW-DF2_zero_point_change_to_the_top_eV": -0.24, "rev-vdW-DF2_prefactor_over_the_top_at_300_°C_per_s": "6.6e+12", "log10_rate_constant_per_s": {"rev-vdW-DF2": [7.0, 8.1, 8.9], "r²SCAN+rVV10": [6.5, 7.7, 8.5], "optB88-vdW": [6.7, 7.8, 8.6], "RPBE": [5.8, 7.1, 8.1], "range": [1.2, 1.0, 0.8], "range_without_RPBE": [0.5, 0.4, 0.4]}}}, "in_rev-vdW-DF2": {"apart": {"Mo(N(CH3)2)*": "Mo to 7 Mo; N to 1 Mo", "H*": "H to 2 Mo", "Mo*": "Mo to 7 Mo", "HN(CH3)2*": "N to 1 Mo"}, "along_the_path": {"before": {"eV_against_the_top_on_the_structures_mesh": -1.74, "parting_Mo1–N6_Å": 2.14, "forming_N6–H11_Å": 2.83, "bonded": "Mo to 7 Mo; N to 1 Mo; H to 2 Mo"}, "top": {"eV_against_the_top_on_the_structures_mesh": 0.0, "parting_Mo1–N6_Å": 3.55, "forming_N6–H11_Å": 1.44, "bonded": "Mo to 7 Mo; N to 1 Mo; H to 2 Mo"}, "after": {"eV_against_the_top_on_the_structures_mesh": -0.72, "parting_Mo1–N6_Å": 3.83, "forming_N6–H11_Å": 1.03, "bonded": "Mo to 7 Mo; N to 1 Mo"}}, "at_the_top": {"bonds_to_the_slab_Å": {"Mo1–Mo(s)": [2.42, 2.64, 2.66, 2.66, 3.0, 3.02, 3.03], "N6–Mo(s)": [2.1], "H11–Mo(s)": [2.01, 2.1]}, "own_bonds_Å": {"C2–N6": 1.46, "N6–C7": 1.46}, "bader_charge_e": -0.51, "bader_charges_e": {"Mo1": -0.15, "C2": 0.32, "N6": -1.02, "C7": 0.32}, "work_function_eV": {"clean": 4.27, "with_it": 3.8}, "d_band_centre_of_the_bonded_atoms_when_clean_eV": -0.18, "largest_move_of_a_slab_atom_Å": 0.22, "wavenumbers_cm-1": "1164i 46 69 77 117 124 150 159 164 205 247 354 483 758 901 1021 1057 1059 1140 1180 1212 1375 1395 1414 1419 1432 1436 2873 2876 2945 2949 2997 3007", "structure_Å": "Mo1 0.00 0.00 0.86; C2 -0.14 3.73 2.99; H3 0.74 3.93 2.36; H4 0.15 3.08 3.83; H5 -0.51 4.69 3.40; N6 -1.18 3.07 2.20; C7 -2.42 2.88 2.94; H8 -2.74 3.83 3.42; H9 -2.27 2.12 3.73; H10 -3.21 2.54 2.26; H11 -1.53 4.06 1.20; Mo(s) -0.03 0.06 -1.56; Mo(s) 1.64 2.02 -0.67; Mo(s) -2.55 0.57 -0.67; Mo(s) 0.83 -2.43 -0.69; Mo(s) -1.70 -1.88 0.06; Mo(s) -0.86 2.44 0.21; Mo(s) 2.48 -0.43 0.06; Mo(s) -1.71 4.89 -0.72"}}, "notes_on_the_results": {"doubts": ["The minimum just before the top, with the reactants side by side, lies 0.13 eV below them apart, so the barrier from there is that much higher."]}, "run_times": ["a search for a fragment's poses with the learned potential PET-MAD (94 atoms): 644 s on 16 vCPUs (AMD EPYC).", "a search for a step's saddles with the learned potential PET-MAD (95 atoms): 1,633 s on 16 vCPUs (Intel Xeon).", "rev-vdW-DF2 search for a saddle and its ends in our DFT code, with the learned potential PET-MAD choosing the steps (95 atoms): 1,284 s on 16 vCPUs (AMD EPYC).", "rev-vdW-DF2 relaxation of a slab in our DFT code (84 atoms): 71 s on 16 vCPUs (Intel Xeon).", "rev-vdW-DF2 single point on a slab in our DFT code, with a search for lower electronic states, 3 runs (84 to 95 atoms): 73 to 621 s each on 16 vCPUs (AMD EPYC, Intel Xeon).", "r²SCAN+rVV10 single point on a slab in our DFT code, with a search for lower electronic states, 2 runs (84 to 95 atoms): 220 to 329 s each on 16 vCPUs (AMD EPYC).", "optB88-vdW single point on a slab in our DFT code, with a search for lower electronic states, 2 runs (84 to 95 atoms): 70 to 176 s each on 16 vCPUs (AMD EPYC, Intel Xeon).", "RPBE single point on a slab in our DFT code, with a search for lower electronic states, 2 runs (84 to 95 atoms): 80 to 199 s each on 16 vCPUs (AMD EPYC, Intel Xeon).", "searches for saddles and their ends with a learned potential, and not DFT (95 atoms): 24 s on one shared H100.", "rev-vdW-DF2 force constants of an adsorbate by finite differences in our DFT code, 2 runs (95 atoms): 781 to 942 s each on 16 vCPUs (AMD EPYC)."]}